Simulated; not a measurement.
{"formula": "PdAsO4", "space_group": "Cm", "property": "dielectric response", "method": {"name": "PBEsol+U (U = 3.5 eV on Pd) perturbation theory, at 0 K, in its magnetic order", "program": "dft", "known_error": "In our tests of PBEsol on magnetic insulators, nearly all with a U, the electronic permittivity was typically 17% above the measured one (17 crystals, whose mean errors ran from 5 to 40%), and the static one typically 15% off, mostly too high, and at worst by about 43% (19, many measured at room temperature), but no tested crystal had a moment on a 4d or 5d metal."}, "notes": ["HSE06, or a U, can also open a gap in a crystal that is really a metal, and an insulator's response then doesn't apply to it.", "The indices and the reflectance, at normal incidence, hold well below the gap and above the vibrations, and the polarisability is by Clausius and Mossotti's relation. A single permittivity is a mean over directions, and the single index and the reflectance follow from the mean electronic permittivity. The principal indices are listed lowest first, and the birefringence is their spread.", "Tensors have x along a and y in the plane of a and b, and a Born tensor is that of the atom at its site's listed position, with a row for each direction of the field. An element's sites are numbered in the structure's order.", "The listed frequencies are harmonic, at Γ and transverse, with each degenerate set given once. Stability away from Γ wasn't calculated.", "The remaining notes are on the crystal's structure and ground state.", "Without a U, r²SCAN can turn an insulating oxide or halide with moments into a metal.", "r²SCAN can give a metal moments that are too large, or that the real one lacks, and can choose the wrong order."], "caution": "Some of these results are doubtful; see the notes after them.", "structure": {"cell": {"a": 8.878, "b": 6.416, "c": 5.896, "beta": 128.17}, "sites": [["Pd", "2a", 0, 0, 0], ["Pd", "2a", 0.4943, 0, 0.2449], ["As", "2a", 0.0525, 0, 0.542], ["As", "2a", 0.5106, 0, 0.7398], ["O", "2a", 0.3038, 0, 0.7757], ["O", "2a", 0.3306, 0, 0.3609], ["O", "2a", 0.6542, 0, 0.1125], ["O", "2a", 0.6892, 0, 0.6889], ["O", "4b", 0.0052, 0.186, 0.7249], ["O", "4b", 0.4981, 0.3169, 0.2683]], "relaxed_in": "r²SCAN", "starting_structure": "a calculated one from the Open Quantum Materials Database"}, "values": {"static_permittivity": 45.0, "electronic_permittivity": 13.5, "ionic_permittivity": 31.5, "refractive_index": 3.67, "principal_refractive_indices": [3.149, 3.305, 4.421], "birefringence": 1.272, "reflectance_below_the_gap": 0.327, "electronic_polarisability_Å3_per_formula_unit": 12.7, "static_permittivity_tensor": [[18.4, 0, 2.4], [0, 93.2, 0], [2.4, 0, 23.5]], "electronic_permittivity_tensor": [[11.9, 0, 2.7], [0, 9.92, 0], [2.7, 0, 18.6]], "born_charges_e": [{"site": "Pd1", "mean": 2.46, "tensor": [[2.34, 0, -0.21], [0, 0.69, 0], [-1.93, 0, 4.36]]}, {"site": "Pd2", "mean": 1.76, "tensor": [[2.26, 0, -2.24], [0, 2.98, 0], [-0.68, 0, 0.04]]}, {"site": "As1", "mean": 4.54, "tensor": [[5.75, 0, -1.01], [0, 3.23, 0], [-0.02, 0, 4.63]]}, {"site": "As2", "mean": 5.15, "tensor": [[4.55, 0, -2.0], [0, 6.53, 0], [-0.4, 0, 4.36]]}, {"site": "O1", "mean": -2.03, "tensor": [[-2.63, 0, -0.25], [0, -0.96, 0], [-0.23, 0, -2.5]]}, {"site": "O2", "mean": -2.04, "tensor": [[-2.26, 0, 0.03], [0, -1.0, 0], [0.49, 0, -2.87]]}, {"site": "O3", "mean": -1.64, "tensor": [[-2.36, 0, 0.77], [0, -1.01, 0], [0.19, 0, -1.55]]}, {"site": "O4", "mean": -0.88, "tensor": [[-2.04, 0, 1.72], [0, -0.95, 0], [-0.65, 0, 0.36]]}, {"site": "O5", "mean": -2.08, "tensor": [[-1.68, -0.02, 0.85], [0.12, -2.56, 0.01], [1.14, 0.99, -1.99]]}, {"site": "O6", "mean": -1.58, "tensor": [[-1.12, 0.42, 0.75], [-0.21, -2.2, -0.03], [0.46, 1.32, -1.42]]}], "infrared_active_frequencies_cm-1": [53, 68, 153, 159, 190, 194, 200, 221, 235, 246, 266, 270, 281, 284, 315, 354, 362, 440, 465, 495, 502, 532, 549, 583, 591, 603, 626, 632, 657, 672, 690, 725, 726], "permittivity_that_each_adds": [0.67, 26.0, 0.28, 0.12, 0.01, 0.03, 0.04, 0.05, 0.25, 0.14, 0.02, 0.25, 0.62, 0.15, 0.0, 0.08, 0.01, 0.15, 0.98, 0.01, 0.0, 0.08, 0.51, 0.1, 0.1, 0.26, 0.14, 0.03, 0.11, 0.22, 0.0, 0.03, 0.06], "other_optical_frequencies_cm-1": [], "highest_polar_longitudinal_frequency_cm-1": 732}, "ground_state": {"method": "r²SCAN", "program": "dft", "energy_above_hull_meV_per_atom": 90, "magnetic_order": "antiferromagnetic"}, "notes_on_the_results": {"notes": ["In r²SCAN the gap is under 0.3 eV, so the crystal was relaxed again in PBEsol+U, with a U of 3.5 eV on Pd. These results are for that crystal, and the structure that is given is the one from which it began. The new cell is 0.1% smaller, and its gap on the k-mesh is 0.18 eV.", "The least direct gap is only 0.49 eV in PBEsol+U, whose gaps are usually too narrow, so the electronic permittivity and the figures that grow with it may be too large. In our tests r²SCAN's ε∞ was 7% above measurement in GaAs, but 29% in Cu₂O, whose band edge has d states.", "Of the 31.5 that the ions add to the mean permittivity, 26.0 comes from the vibration at 68 cm⁻¹ (kinetic energy 71% As, 17% O and 12% Pd). The lowest vibration that adds 0.1 or more is at 53 cm⁻¹ (96% O), and adds 0.67. The polar vibrations' mean frequency, weighted by what each adds and taken over inverse squares, is 73 cm⁻¹.", "The lowest optical vibration's kinetic energy is 96% O, and the highest one's 98% O.", "The crystal has no gap in r²SCAN, and a separate run found one of 1.23 eV in HSE06.", "In this method a strain lowers the structure's energy, so it is mechanically unstable, and these values are for it undistorted.", "With so narrow a gap the electronic permittivity can be far off.", "A separate calculation in HSE06, on the structure that is given, gave a mean electronic permittivity of 7.19. HSE06 was usually the nearer to measurement in our tests on magnets, so this record's electronic permittivity and indices may be too high by more than its known error says. But with so narrow a gap HSE06's can be far off too.", "The remaining notes are on the crystal's structure and ground state.", "The crystal's relaxation began in space group I4_1md with 12 atoms in the primitive cell, and didn't keep that symmetry.", "Against the structure on which the magnetic orders were first compared, the lowest one's relaxation strains the crystal by up to 8.5% and shifts atoms by up to 0.32 Å."]}, "run_times": {"this_property": ["PBEsol+U single point, 12 runs (24 atoms, spin-polarised): from 18 s to 43 s (both of those: 36 k-points) on 4 vCPUs (Intel Xeon), summing to 6.0 min.", "PBEsol+U single point, 2 runs (24 atoms, 192 k-points, spin-polarised): 31 to 37 s each on 16 vCPUs (Intel Xeon).", "PBEsol+U search for the lowest filling of the orbitals, 2 runs (24 atoms, 16 k-points, spin-polarised, light settings): 22 to 23 s each on 4 vCPUs (Intel Xeon).", "PBEsol+U relaxation (24 atoms, 72 k-points, spin-polarised, 8 steps): 21 s on 16 vCPUs (Intel Xeon).", "PBEsol+U single point with band energies, 2 runs (24 atoms, 192 k-points, spin-polarised): 32 s (bands at 144 k-points) and 41 s (bands at 27 k-points) on 16 vCPUs.", "PBEsol+U DFPT Γ-point phonons, permittivity and Born charges with their ground state (24 atoms, 192 k-points, further k-points of its own for the field's response, spin-polarised): 9.5 min on 16 vCPUs (Intel Xeon).", "PBEsol+U DFPT Γ-point phonons with their ground state (24 atoms, 605 k-points, spin-polarised): 34 min on 16 vCPUs (Intel Xeon).", "Together these used 13 vCPU-hours."]}}